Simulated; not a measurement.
{"formula": "LaAg2Ga2", "space_group": "I4/mmm", "property": "electric field gradients and quadrupole couplings", "method": {"name": "r²SCAN", "program": "dft", "known_error": "In our tests on 74 crystals, 83 quadrupole couplings of various elements lay typically 10% from the measured ones, and within 25% four times in five, though small ones can be far off."}, "notes": ["The gradients are for atoms at rest. Vzz is the tensor's principal value of largest size. A coupling is the size of eQVzz/h, for the isotope's tabulated quadrupole moment Q (Stone, IAEA, INDC(NDS)-0833, 2021)."], "caution": "Some of these results are doubtful; see the notes after them.", "structure": {"cell": {"a": 4.492, "c": 10.436}, "sites": [["La", "2a", 0, 0, 0], ["Ag", "4d", 0, 0.5, 0.25], ["Ga", "4e", 0, 0, 0.3829]], "relaxed_in": "r²SCAN", "starting_structure": "a calculated one from the Alexandria database"}, "values": {"sites": {"La": {"Vzz_1e21_V_per_m2": 5.7, "asymmetry": 0.0, "isotope": "139La", "quadrupole_coupling_size_MHz": 28.4, "highest_NQR_line_MHz": 6.08}, "Ag": {"Vzz_1e21_V_per_m2": 0.55, "asymmetry": 0.0}, "Ga": {"Vzz_1e21_V_per_m2": 1.7, "asymmetry": 0.0, "Vzz_axis": "along c (towards a neighbouring Ga)", "isotope": "69Ga", "quadrupole_coupling_size_MHz": 7.04, "highest_NQR_line_MHz": 3.52}}}, "ground_state": {"method": "r²SCAN", "program": "dft", "energy_above_hull_meV_per_atom": 33, "magnetic_order": "none"}, "notes_on_the_results": {"notes": ["By Löwdin's projections, Ga's p orbital along the axis of Vzz holds 0.81 electrons, and the two across it 0.90 each on average. These counts move charge from anions to cations, so they compare only between sites with like neighbours, and to about 0.03 electron. In our tests an imbalance of under 0.2 electron followed the gradient poorly.", "At La and Ag, a coarser mesh of k-points may change the gradient by up to a quarter, or by 0.04 × 10²¹ V/m² where it is small."]}, "run_times": {"this_property": ["r²SCAN single point with electric field gradients, 2 runs (5 atoms): 20 s (1,728 k-points) and 32 s (3,888 k-points) on 4 vCPUs (AMD EPYC).", "r²SCAN single point (5 atoms, 864 k-points): 15 s on 4 vCPUs (AMD EPYC).", "Together these used 4.5 vCPU-minutes."]}}